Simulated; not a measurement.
{"formula": "CsSr2PaO5", "space_group": "Immm", "property": "band gap", "method": {"name": "HSE06, without phonons or spin–orbit coupling, but for the values that name the coupling", "program": "dft", "known_error": "In our three tests on gaps that end in an empty f level, HSE06 without spin–orbit coupling lay 0 to 1.1 eV above the measured optical gap."}, "notes": ["The change that spin–orbit coupling makes to the gap is from HSE06 made self-consistent with it.", "The remaining notes are on the crystal's structure and ground state.", "Few compounds of Pa have been made, so a missing competing phase is likelier than usual."], "structure": {"cell": {"a": 4.431, "b": 6.491, "c": 11.777}, "sites": [["Cs", "2a", 0, 0, 0], ["Sr", "4j", 0.5, 0, 0.2748], ["Pa", "2c", 0.5, 0.5, 0], ["O", "2d", 0.5, 0, 0.5], ["O", "8l", 0, 0.2177, 0.3606]], "relaxed_in": "r²SCAN", "starting_structure": "a calculated one from the Alexandria database"}, "values": {"band_gap_eV": 5.18, "gap_type": "direct", "valence_top_at": "Γ", "conduction_bottom_at": "Γ", "least_direct_gap_eV": 5.18, "band_gap_with_spin_orbit_eV": 4.91, "least_direct_gap_with_spin_orbit_eV": 4.91}, "ground_state": {"method": "r²SCAN", "program": "dft", "energy_above_hull_meV_per_atom": 10, "band_gap_eV": 3.78, "band_gap_with_spin_orbit_eV": 3.45, "magnetic_order": "none"}, "run_times": {"this_property": ["HSE06 single point with band energies, 2 runs (9 atoms): 21 s (32 k-points, bands at 1 k-point) and 44 s (45 k-points, bands at 7 k-points) on 16 vCPUs (AMD EPYC).", "HSE06+SOC single point with band energies (9 atoms, 32 k-points, bands at 1 k-point): 87 s on 16 vCPUs (AMD EPYC).", "Together these used 41 vCPU-minutes."]}}